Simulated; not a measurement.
{"material": "amorphous Ba₀.₆Ta₀.₄O₁.₆ on monolayer MoSe₂", "family": "amorphous insulators on monolayer channels", "design": {"channel": "MoSe2", "host": "Ba", "guest": "Ta", "share": 0.4, "nitrogen": 0}, "what": "one periodic stack of amorphous Ba₀.₆Ta₀.₄O₁.₆ and monolayer MoSe₂, with two interfaces", "formula": "Ba27Mo12Ta18H8O76Se24", "method": "A stack is periodic, with one perfect trigonal prismatic sheet of 12 formula units between the two faces of a film of the insulator. The film was melted and quenched alone by the learned potential PET-MAD, with every mass set to 25 u, and four hydrogens on each face, which extra anions balance (two H₂O in an oxide). Restraints kept it within 21 Å, the anions apart, and each hydrogen on an anion near its face. That potential, with D3's dispersion, laid the sheet on the film and set the stack's height. Then r²SCAN+rVV10 relaxed its atoms for up to about eight steps at Γ, and r²SCAN at one other k-point lined up the sheet and the film's middle by the potentials at their atoms. The insulator's edges are medians over 6 cells of the glass alone, which PET-MAD quenched and r²SCAN relaxed. They are from PBE0 with 1/ε∞ of exact exchange, in one snapshot of PET-MAD's zero-point and 300 K vibrations. The sheet is cut from the 2H crystal, as r²SCAN+rVV10 relaxes that. Its edges are the free sheet's in HSE06, each moved as spin–orbit coupling moves r²SCAN's. The code is our DFT code, but for the crystal, the spin–orbit shifts and the glass's ε∞, which are VASP's.", "check_against_measurements": {"summary": "This method failed its check, against 20 barriers for holes by photoemission on MoS₂ and WS₂ of one or more layers. A change of insulator was 1.31 eV off (root mean square), where 0.5 was allowed and predicting no change gives 1.28. The values were 1.0 eV off, and the worst, one each of TiO₂ and ZnO, 2.5 eV. Three changes of channel on silica were 0.95 eV off, against 0.57. Six conduction edges by internal photoemission were from 0.4 eV too low to 1.4 eV too high. These figures are from before hydrogen was tethered to the anions in the melt. The channel's gap, which the barrier for electrons subtracts, is unchecked, as are the density, the permittivity and the bonds.", "properties": {}}, "caveats": ["The barriers rest on the dipoles of the film's faces, which the potential and the assumed amount of hydrogen set, and the standard errors leave that out. The potential feels no long-range field, and nothing keeps a film unpolarised. So a stack's barriers are for the film's middle, between faces whose own can differ by 2 eV. An insulator that is grown on a sheet may meet it quite differently, and its screening of the sheet's gap isn't included.", "A stack has a gap if r²SCAN gives it over 0.3 eV at its one k-point. The others are averaged in, and the mean is unsound if they are the majority.", "By our own rule, a cell is partly crystallised if its cations' strongest Bragg peak is over half a perfect crystal's. Glassy ones have 0.15 to 0.4 of it, and some lie between.", "The hybrid's gaps of these glasses can miss those of real films by about 2 eV either way. Silica's is 9.9 eV against a measured 8.9 (Afanas'ev and Stesmans, 2000).", "The quick quench leaves defects in some films, such as molecules of water, or silicon with under four anions."], "this_stack": {"electron_barrier_ev": 3.549, "hole_barrier_ev": 0.56, "r2scan_gap_at_one_k_point_ev": 0.723}, "mean_of_all_stacks": {"electron_barrier_ev": 3.203, "hole_barrier_ev": 0.907, "percent_with_a_gap": 100.0}, "partly_crystallised": false, "strongest_bragg_peak_of_the_cations": 0.169, "closest_pair_across_without_hydrogen": {"atoms": "Se–O", "angstrom": 3.15}, "hydrogens_on_no_anion": 0, "oxygens_with_two_or_more_hydrogens": 1, "quench_ps": 15.3, "structure_from_learned_potential": {"lattice_angstrom": [[11.46, 0.0, 0.0], [-5.73, 9.924, 0.0], [0.0, 0.0, 27.931]], "sites_fractional": [["Mo", 0.1948, 0.6889, 0.0561], ["Se", 0.8617, 0.3547, 0.9971], ["Se", 0.8661, 0.3589, 0.1147], ["Mo", 0.3608, 0.0226, 0.0565], ["Se", 0.0299, 0.6894, 0.9963], ["Se", 0.029, 0.6899, 0.1151], ["Mo", 0.1951, 0.1884, 0.0555], ["Se", 0.8634, 0.857, 0.9964], ["Se", 0.8633, 0.8565, 0.1144], ["Mo", 0.3623, 0.5232, 0.0558], ["Se", 0.0297, 0.1899, 0.996], ["Se", 0.0302, 0.1901, 0.115], ["Mo", 0.5308, 0.8571, 0.0563], ["Se", 0.1961, 0.5234, 0.9963], ["Se", 0.1958, 0.5225, 0.115], ["Mo", 0.5299, 0.3577, 0.0559], ["Se", 0.1967, 0.0223, 0.9963], ["Se", 0.1942, 0.0225, 0.1154], ["Mo", 0.6957, 0.6891, 0.0557], ["Se", 0.3626, 0.356, 0.9966], ["Se", 0.3617, 0.3555, 0.1142], ["Mo", 0.8643, 0.0249, 0.0557], ["Se", 0.5292, 0.6902, 0.9967], ["Se", 0.5295, 0.6897, 0.115], ["Mo", 0.6971, 0.1905, 0.057], ["Se", 0.3643, 0.8575, 0.9981], ["Se", 0.362, 0.8556, 0.1153], ["Mo", 0.8631, 0.5237, 0.0557], ["Se", 0.5308, 0.19, 0.9984], ["Se", 0.5269, 0.1898, 0.1147], ["Mo", 0.0309, 0.8562, 0.0556], ["Se", 0.696, 0.5224, 0.9962], ["Se", 0.6967, 0.5239, 0.115], ["Mo", 0.0305, 0.3559, 0.0556], ["Se", 0.6965, 0.0254, 0.9973], ["Se", 0.6979, 0.0234, 0.1152], ["Ta", 0.45, 0.6469, 0.7703], ["Ba", 0.166, 0.734, 0.5239], ["O", 0.8394, 0.9993, 0.71], ["O", 0.5594, 0.9392, 0.5306], ["Ba", 0.7232, 0.9014, 0.2295], ["O", 0.1352, 0.9884, 0.8542], ["Ta", 0.8106, 0.6728, 0.514], ["O", 0.0064, 0.334, 0.5252], ["O", 0.0237, 0.2476, 0.7675], ["O", 0.2259, 0.0283, 0.5269], ["O", 0.9575, 0.9242, 0.3827], ["O", 0.9698, 0.0004, 0.5946], ["O", 0.1624, 0.7533, 0.3488], ["O", 0.8133, 0.2681, 0.2938], ["O", 0.6502, 0.2425, 0.78], ["Ta", 0.195, 0.4408, 0.5273], ["O", 0.248, 0.8274, 0.8916], ["Ta", 0.5685, 0.2222, 0.8375], ["O", 0.6015, 0.6429, 0.2272], ["Ba", 0.8956, 0.6696, 0.3701], ["O", 0.5291, 0.3356, 0.6219], ["O", 0.2708, 0.3079, 0.3138], ["Ba", 0.5977, 0.0218, 0.7231], ["O", 0.979, 0.8422, 0.5194], ["O", 0.5755, 0.7843, 0.8099], ["O", 0.3037, 0.4032, 0.489], ["O", 0.4019, 0.2683, 0.6993], ["Ba", 0.1435, 0.7789, 0.7007], ["Ba", 0.7909, 0.5069, 0.773], ["O", 0.3617, 0.0046, 0.697], ["Ba", 0.7576, 0.8019, 0.6435], ["O", 0.0837, 0.5457, 0.6679], ["O", 0.582, 0.8998, 0.6329], ["O", 0.6705, 0.1528, 0.874], ["O", 0.4623, 0.958, 0.8255], ["O", 0.7174, 0.7374, 0.5507], ["O", 0.6602, 0.9541, 0.3156], ["O", 0.7607, 0.0556, 0.8005], ["Ba", 0.075, 0.0463, 0.2943], ["O", 0.4182, 0.1076, 0.8946], ["Ba", 0.5404, 0.0642, 0.4475], ["O", 0.3112, 0.0548, 0.2792], ["O", 0.2212, 0.3641, 0.5842], ["Ba", 0.917, 0.4144, 0.4546], ["O", 0.3628, 0.6832, 0.3811], ["Ba", 0.3878, 0.2821, 0.5445], ["O", 0.7213, 0.5153, 0.6847], ["O", 0.0241, 0.5194, 0.7658], ["Ba", 0.0383, 0.5156, 0.2909], ["O", 0.8436, 0.5382, 0.2485], ["O", 0.9415, 0.7638, 0.7445], ["O", 0.5675, 0.1124, 0.3522], ["O", 0.7314, 0.9122, 0.4365], ["O", 0.071, 0.4979, 0.3787], ["O", 0.8781, 0.5644, 0.5371], ["O", 0.7445, 0.167, 0.5753], ["Ba", 0.133, 0.5963, 0.8453], ["O", 0.3136, 0.8545, 0.4413], ["Ta", 0.4183, 0.1367, 0.652], ["Ba", 0.2263, 0.3887, 0.3953], ["O", 0.9112, 0.6997, 0.8414], ["Ta", 0.7135, 0.5924, 0.2621], ["O", 0.4927, 0.4995, 0.4104], ["Ta", 0.1043, 0.9573, 0.5778], ["O", 0.0739, 0.0377, 0.7623], ["Ta", 0.5865, 0.434, 0.4448], ["Ta", 0.5763, 0.0226, 0.5906], ["Ta", 0.9178, 0.0589, 0.7684], ["O", 0.8854, 0.419, 0.8784], ["O", 0.5528, 0.0081, 0.2239], ["O", 0.2363, 0.0959, 0.6226], ["Ba", 0.8598, 0.0626, 0.5252], ["Ba", 0.708, 0.7135, 0.8754], ["Ba", 0.1521, 0.9627, 0.4421], ["O", 0.2156, 0.421, 0.7064], ["O", 0.8379, 0.7794, 0.2779], ["O", 0.4596, 0.2488, 0.4506], ["Ba", 0.6877, 0.2853, 0.221], ["O", 0.921, 0.1235, 0.3436], ["Ba", 0.2775, 0.2863, 0.7773], ["Ta", 0.2849, 0.9717, 0.8436], ["O", 0.5135, 0.536, 0.7415], ["Ta", 0.5408, 0.4476, 0.6749], ["O", 0.6278, 0.3989, 0.852], ["Ta", 0.8921, 0.0366, 0.4046], ["O", 0.9045, 0.2851, 0.6863], ["O", 0.5965, 0.1588, 0.6524], ["O", 0.3858, 0.1448, 0.8108], ["O", 0.7153, 0.4177, 0.4099], ["O", 0.7867, 0.1577, 0.4072], ["O", 0.6567, 0.5534, 0.3259], ["Ta", 0.0512, 0.4201, 0.7174], ["Ta", 0.0012, 0.8529, 0.8026], ["Ba", 0.512, 0.7034, 0.494], ["O", 0.7597, 0.6609, 0.449], ["O", 0.6154, 0.4822, 0.5106], ["Ba", 0.0916, 0.1991, 0.6534], ["Ta", 0.7383, 0.1317, 0.3394], ["Ba", 0.603, 0.727, 0.3642], ["O", 0.8693, 0.9074, 0.8169], ["O", 0.5618, 0.393, 0.2477], ["Ba", 0.4817, 0.2904, 0.3323], ["O", 0.2741, 0.6263, 0.2479], ["O", 0.0857, 0.8074, 0.6079], ["Ba", 0.8203, 0.3939, 0.6182], ["Ba", 0.3929, 0.8831, 0.3016], ["Ba", 0.359, 0.4377, 0.2376], ["O", 0.3121, 0.5348, 0.8103], ["O", 0.0479, 0.6867, 0.44], ["O", 0.1865, 0.5567, 0.4667], ["O", 0.6478, 0.8925, 0.8994], ["O", 0.9671, 0.1087, 0.2265], ["O", 0.4159, 0.0376, 0.5908], ["O", 0.5279, 0.577, 0.641], ["Ta", 0.6275, 0.9776, 0.848], ["Ba", 0.3342, 0.6205, 0.6406], ["O", 0.1799, 0.8381, 0.7969], ["O", 0.3995, 0.7353, 0.728], ["Ta", 0.2018, 0.6813, 0.405], ["O", 0.2967, 0.6204, 0.5525], ["O", 0.0254, 0.1373, 0.4479], ["H", 0.9585, 0.1845, 0.2366], ["H", 0.2823, 0.6564, 0.2153], ["H", 0.501, 0.979, 0.1948], ["H", 0.3454, 0.0818, 0.2472], ["H", 0.8213, 0.4478, 0.8837], ["H", 0.4506, 0.0853, 0.923], ["H", 0.8297, 0.3194, 0.8792], ["H", 0.293, 0.8458, 0.9222]]}, "structure_after_r2scan": {"lattice_angstrom": [[11.46, 0.0, 0.0], [-5.73, 9.924, 0.0], [0.0, 0.0, 27.931]], "sites_fractional": [["Mo", 0.2213, 0.7164, 0.0555], ["Se", 0.8895, 0.3834, 0.9972], ["Se", 0.891, 0.3848, 0.1158], ["Mo", 0.388, 0.0508, 0.0552], ["Se", 0.0551, 0.7168, 0.996], ["Se", 0.0564, 0.7178, 0.1156], ["Mo", 0.2224, 0.2166, 0.0553], ["Se", 0.8891, 0.884, 0.9964], ["Se", 0.8896, 0.8842, 0.1155], ["Mo", 0.3896, 0.5514, 0.0558], ["Se", 0.0557, 0.2172, 0.996], ["Se", 0.0571, 0.2168, 0.1156], ["Mo", 0.558, 0.8849, 0.0555], ["Se", 0.2221, 0.55, 0.9961], ["Se", 0.2229, 0.5509, 0.1154], ["Mo", 0.5568, 0.3855, 0.0557], ["Se", 0.2216, 0.0498, 0.9954], ["Se", 0.2224, 0.0506, 0.1152], ["Mo", 0.7222, 0.7169, 0.0562], ["Se", 0.39, 0.3847, 0.9961], ["Se", 0.3891, 0.3838, 0.1149], ["Mo", 0.8896, 0.0516, 0.0558], ["Se", 0.5562, 0.7171, 0.9964], ["Se", 0.5561, 0.718, 0.1155], ["Mo", 0.7231, 0.217, 0.0565], ["Se", 0.3905, 0.8839, 0.9969], ["Se", 0.3889, 0.8837, 0.1145], ["Mo", 0.8898, 0.5513, 0.0563], ["Se", 0.5583, 0.2192, 0.9967], ["Se", 0.5529, 0.2163, 0.1143], ["Mo", 0.0563, 0.8837, 0.0557], ["Se", 0.7239, 0.5511, 0.9964], ["Se", 0.7227, 0.5512, 0.116], ["Mo", 0.0568, 0.3833, 0.0561], ["Se", 0.7237, 0.0524, 0.996], ["Se", 0.7236, 0.0506, 0.1157], ["Ta", 0.4536, 0.6357, 0.7694], ["Ba", 0.1961, 0.759, 0.5252], ["O", 0.8445, 0.9779, 0.7088], ["O", 0.4842, 0.8957, 0.5285], ["Ba", 0.7138, 0.904, 0.2321], ["O", 0.127, 0.9544, 0.8615], ["Ta", 0.7962, 0.6708, 0.5118], ["O", 0.9837, 0.332, 0.5302], ["O", 0.0165, 0.2237, 0.7639], ["O", 0.2202, 0.0226, 0.528], ["O", 0.9395, 0.9185, 0.3828], ["O", 0.9623, 0.0017, 0.5938], ["O", 0.1555, 0.7483, 0.3481], ["O", 0.8207, 0.2734, 0.2949], ["O", 0.6378, 0.2223, 0.778], ["Ta", 0.1745, 0.4352, 0.5293], ["O", 0.2537, 0.8048, 0.8937], ["Ta", 0.5639, 0.2003, 0.8371], ["O", 0.6082, 0.6455, 0.219], ["Ba", 0.8869, 0.6657, 0.3695], ["O", 0.5094, 0.3128, 0.6208], ["O", 0.2659, 0.3128, 0.3133], ["Ba", 0.6194, 0.0292, 0.7147], ["O", 0.9668, 0.8409, 0.518], ["O", 0.5757, 0.7623, 0.8132], ["O", 0.2821, 0.3977, 0.4898], ["O", 0.3835, 0.2556, 0.6978], ["Ba", 0.1387, 0.7829, 0.6961], ["Ba", 0.7745, 0.4898, 0.7701], ["O", 0.3667, 0.0077, 0.7031], ["Ba", 0.7534, 0.7859, 0.6399], ["O", 0.0725, 0.5415, 0.6694], ["O", 0.6111, 0.9124, 0.621], ["O", 0.673, 0.1351, 0.8707], ["O", 0.4588, 0.938, 0.8266], ["O", 0.707, 0.7397, 0.5483], ["O", 0.6639, 0.9604, 0.3196], ["O", 0.756, 0.033, 0.7968], ["Ba", 0.0659, 0.0529, 0.2954], ["O", 0.4231, 0.0837, 0.8974], ["Ba", 0.54, 0.068, 0.4519], ["O", 0.3041, 0.0585, 0.2831], ["O", 0.2027, 0.3547, 0.5853], ["Ba", 0.9039, 0.4184, 0.4577], ["O", 0.3503, 0.6725, 0.3868], ["Ba", 0.3707, 0.2798, 0.5437], ["O", 0.7099, 0.494, 0.6812], ["O", 0.9969, 0.4849, 0.7668], ["Ba", 0.048, 0.5238, 0.2919], ["O", 0.8455, 0.5437, 0.249], ["O", 0.9371, 0.7456, 0.746], ["O", 0.5726, 0.1256, 0.3524], ["O", 0.7203, 0.914, 0.44], ["O", 0.0583, 0.4971, 0.3804], ["O", 0.8524, 0.5556, 0.5358], ["O", 0.6785, 0.1527, 0.5505], ["Ba", 0.1189, 0.5769, 0.8427], ["O", 0.3081, 0.8605, 0.4372], ["Ta", 0.3997, 0.1165, 0.6516], ["Ba", 0.2104, 0.3857, 0.3966], ["O", 0.9055, 0.6752, 0.8419], ["Ta", 0.7146, 0.5991, 0.2592], ["O", 0.4771, 0.489, 0.4078], ["Ta", 0.0845, 0.9453, 0.5755], ["O", 0.0765, 0.0184, 0.7667], ["Ta", 0.5738, 0.4314, 0.4442], ["Ta", 0.545, 0.0023, 0.5844], ["Ta", 0.9165, 0.0365, 0.7681], ["O", 0.8769, 0.3996, 0.8803], ["O", 0.5459, 0.0112, 0.2251], ["O", 0.2228, 0.0769, 0.6237], ["Ba", 0.8447, 0.0582, 0.5272], ["Ba", 0.7091, 0.7003, 0.8775], ["Ba", 0.1427, 0.9634, 0.4422], ["O", 0.2039, 0.415, 0.7067], ["O", 0.8368, 0.7861, 0.2734], ["O", 0.4484, 0.2463, 0.4517], ["Ba", 0.6932, 0.289, 0.2242], ["O", 0.9262, 0.1349, 0.3477], ["Ba", 0.2727, 0.2737, 0.7769], ["Ta", 0.2809, 0.9505, 0.8466], ["O", 0.511, 0.5184, 0.7421], ["Ta", 0.529, 0.4304, 0.6731], ["O", 0.6255, 0.3765, 0.853], ["Ta", 0.8818, 0.0351, 0.4072], ["O", 0.8922, 0.2682, 0.6816], ["O", 0.5805, 0.1406, 0.642], ["O", 0.3757, 0.1258, 0.8158], ["O", 0.7028, 0.4157, 0.4088], ["O", 0.7843, 0.1605, 0.4102], ["O", 0.6488, 0.5642, 0.3221], ["Ta", 0.0349, 0.4061, 0.7145], ["Ta", 0.9988, 0.8314, 0.8045], ["Ba", 0.4897, 0.6851, 0.4928], ["O", 0.7443, 0.6559, 0.4466], ["O", 0.5944, 0.4866, 0.5095], ["Ba", 0.0911, 0.1874, 0.6564], ["Ta", 0.7418, 0.14, 0.3419], ["Ba", 0.5941, 0.7259, 0.3679], ["O", 0.869, 0.8892, 0.8193], ["O", 0.5633, 0.3963, 0.2465], ["Ba", 0.4805, 0.299, 0.3332], ["O", 0.2988, 0.6439, 0.2551], ["O", 0.0491, 0.7933, 0.6085], ["Ba", 0.8023, 0.3758, 0.6086], ["Ba", 0.3927, 0.8956, 0.3085], ["Ba", 0.3606, 0.4439, 0.2398], ["O", 0.3051, 0.5279, 0.8064], ["O", 0.0414, 0.6914, 0.4408], ["O", 0.1723, 0.5562, 0.4701], ["O", 0.6503, 0.8837, 0.9], ["O", 0.9512, 0.1241, 0.2286], ["O", 0.3668, 0.9706, 0.6017], ["O", 0.517, 0.5612, 0.6399], ["Ta", 0.6255, 0.9564, 0.8455], ["Ba", 0.3239, 0.6071, 0.6421], ["O", 0.1772, 0.8224, 0.7975], ["O", 0.4283, 0.7376, 0.725], ["Ta", 0.1903, 0.6805, 0.4064], ["O", 0.2813, 0.6099, 0.556], ["O", 0.014, 0.1265, 0.4518], ["H", 0.9344, 0.1859, 0.247], ["H", 0.3285, 0.6916, 0.225], ["H", 0.48, 0.9822, 0.1997], ["H", 0.3413, 0.0909, 0.2517], ["H", 0.8073, 0.4247, 0.8778], ["H", 0.4624, 0.0495, 0.9198], ["H", 0.8235, 0.3006, 0.879], ["H", 0.3318, 0.817, 0.9109]]}, "definitions": "The barrier for holes is the channel's valence edge less the insulator's, and that for electrons is the insulator's conduction edge less the channel's. By our own rule, the glass's valence edge passes over one filled level for every 20 anions, which in oxides usually puts it 0.2 to 0.7 eV under the highest, and with nitrogen can put it further. Its conduction edge passes over up to as many empty levels that are spread over fewer than ten atoms.", "run_times": ["r²SCAN and HSE06 on the channel in our DFT code, 2 runs (3 to 12 atoms): 10 to 58 s each on 16 vCPUs (AMD EPYC).", "melt, quench and vibrations of the glass with PET-MAD, 6 runs (91 atoms): 1,327 to 1,896 s each on 4 vCPUs (AMD EPYC).", "r²SCAN relaxation of the glass in our DFT code, 6 runs (91 atoms): 195 to 1,430 s each on 16 vCPUs (AMD EPYC, Intel Xeon).", "levels of the glass in our DFT code, once with HSE06 and twice with dielectric-dependent PBE0, 6 runs (91 atoms): 225 to 419 s each on 16 vCPUs (AMD EPYC).", "melt and quench of the film with PET-MAD, 16 runs (129 atoms): 1,557 to 2,532 s each on 4 vCPUs (AMD EPYC).", "relaxation of the sheet on the film with PET-MAD and D3, 16 runs (165 atoms): 388 to 920 s each on 4 vCPUs (AMD EPYC).", "r²SCAN+rVV10 relaxation of the stack in our DFT code, 16 runs (165 atoms): 110 to 252 s each on 16 vCPUs (AMD EPYC, Intel Xeon)."]}